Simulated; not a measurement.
{"formula": "V2O5", "space_group": "C2/m", "property": "refractive index and optical absorption", "method": {"name": "r²SCAN by independent particles, moved to HSE06's gap, without excitons, local fields, phonons or spin–orbit coupling", "program": "dft", "known_error": "In our tests on 54 crystals with direct gaps over 1.2 eV, it missed the refractive index measured below the gap by 3% on average, while Abbe numbers were about a quarter too high, and absorption near the edge was often only half the measured."}, "notes": ["The onsets share the error of HSE06's gap. In our tests on 25 oxides of early transition metals to which it gave 2 to 4 eV, HSE06 missed the measured gap, mostly an edge of absorption, by 0.4 eV on average, and was usually too wide.", "Coordinates of k are in the reciprocal axes of the conventional cell.", "The remaining notes are on the crystal's structure and ground state.", "The gap in r²SCAN is typically 20 to 30% too narrow, by our tests."], "caution": "The crystal's structure or ground state is in some doubt; see the notes after the results.", "structure": {"cell": {"a": 15.451, "b": 3.565, "c": 10.154, "beta": 110.54}, "sites": [["V", "4i", 0.1171, 0, 0.1145], ["V", "4i", 0.2907, 0, 0.414], ["V", "4i", 0.3398, 0, 0.1114], ["O", "2a", 0, 0, 0], ["O", "4i", 0.1123, 0, 0.2672], ["O", "4i", 0.1825, 0, 0.9438], ["O", "4i", 0.2439, 0, 0.5744], ["O", "4i", 0.2672, 0, 0.2235], ["O", "4i", 0.3637, 0, 0.9258], ["O", "4i", 0.3978, 0, 0.4792], ["O", "4i", 0.4404, 0, 0.2202]], "relaxed_in": "r²SCAN", "starting_structure": "a calculated one from the Materials Project"}, "values": {"refractive_index_at_long_wavelengths": 2.27, "electronic_permittivity": 5.14, "refractive_index_at_589_nm": 2.39, "refractive_index_at_589_nm_by_polarisation": {"at 30° from a": 2.32, "along b": 2.42, "at 50° from c": 2.43}, "birefringence_at_long_wavelengths": 0.109, "birefringence_at_589_nm": 0.113, "abbe_number": 13, "onset_of_direct_absorption_at_1_per_μm_eV": 3.28, "onset_above_band_gap_eV": 0.43, "onset_of_direct_absorption_at_10_per_μm_eV": 3.4, "direct_absorption_at_589_nm_per_μm": 0, "efficiency_of_an_ideal_solar_cell_0.5_μm_thick_by_direct_absorption_percent": 2.0}, "measured": ["Measured on V2O5 (Pmmn): electronic permittivity 4.", "Measured on V2O5 (Pmmn): refractive index 2.42."], "ground_state": {"method": "r²SCAN", "program": "dft", "energy_above_hull_meV_per_atom": 35, "magnetic_order": "none"}, "notes_on_the_results": {"notes": ["Every transition is moved up by 1.14 eV, which makes the least direct gap 3.25 eV, as in HSE06. The band gap in HSE06 is 2.85 eV, and without phonons nothing is absorbed between the two.", "The transition across r²SCAN's least direct gap, at the zone-boundary point k = (1, 0, −0.5), is weak: its Kane energy 2|p|²/m is 0.11 eV, as a mean over polarisations. No transition at that point up to 3.0 eV higher has a mean Kane energy of 1 eV.", "Some polarisation reaches 1 per μm at 3.25 eV, and at 3.64 eV all of them do, a spread of 0.39 eV. The first polarisation lies along b and the last at 5° from c, 90° apart.", "Up to 10 eV, the mean ε₂, smoothed, has peaks of 5.3 at 4.4 eV and 6.8 at 8.0 eV.", "Sunlight (AM1.5G) offers 2.7 mA/cm² above the band gap of 2.85 eV, of which a film 500 nm thick on a mirror, with no reflection at its front, absorbs 0.9 by direct transitions. With only the radiative loss of a perfect absorber with that gap, a film's efficiency would be 2.0%. With so indirect a gap a real film also absorbs with a phonon's help, as silicon does, and could be far more efficient.", "The remaining notes are on the crystal's structure and ground state.", "The crystal lies 35 meV per atom above another structure of this formula, one from our own calculations in space group P4/n.", "Another structure of this formula, a measured one (COD 2020756) in space group Pmmn, lies 23 meV per atom below the crystal."]}, "run_times": {"this_property": ["HSE06 single point with band energies (21 atoms, 60 k-points, bands at 5 k-points): 48 s on 16 vCPUs (AMD EPYC).", "r²SCAN single point with independent-particle optics, 2 runs (21 atoms, 60 k-points): 34 s (1 k-point for the optics, 60 empty bands) and 8.6 min (89 empty bands) on 4 vCPUs (AMD EPYC).", "Together these used 50 vCPU-minutes."]}}